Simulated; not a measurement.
{"formula": "LiInO2", "space_group": "I4_1/amd", "property": "refractive index and optical absorption", "method": {"name": "r²SCAN by independent particles, moved to HSE06's gap, without excitons, local fields, phonons or spin–orbit coupling", "program": "dft", "known_error": "In our tests on 54 crystals with direct gaps over 1.2 eV, it missed the refractive index measured below the gap by 3% on average, while Abbe numbers were about a quarter too high, and absorption near the edge was often only half the measured."}, "notes": ["The onsets share the error of HSE06's gap. In our tests on 31 oxides and halides of Zn, Cd, Ga, In, Ge, Sn or Sb, HSE06's gap was nearly always narrower than the measured one, by 0.55 eV on average.", "The remaining notes are on the crystal's structure and ground state.", "The gap in r²SCAN is typically 20 to 30% too narrow, by our tests."], "values": {"refractive_index_at_long_wavelengths": 1.92, "electronic_permittivity": 3.68, "refractive_index_at_589_nm": 1.96, "refractive_index_at_589_nm_by_polarisation": {"across c": 1.95, "along c": 1.98}, "birefringence_at_long_wavelengths": 0.019, "birefringence_at_589_nm": 0.022, "abbe_number": 29, "onset_of_direct_absorption_at_1_per_μm_eV": 4.14, "onset_above_band_gap_eV": 0.75, "onset_of_direct_absorption_at_10_per_μm_eV": 4.53, "direct_absorption_at_589_nm_per_μm": 0, "efficiency_of_an_ideal_solar_cell_0.5_μm_thick_by_direct_absorption_percent": 0.0}, "structure": {"origin_choice": 2, "cell": {"a": 4.325, "c": 9.319}, "sites": [["Li", "4a", 0, 0.75, 0.125], ["In", "4b", 0, 0.25, 0.375], ["O", "8e", 0, 0.25, 0.141]], "relaxed_in": "r²SCAN", "starting_structure": "a calculated one from the Materials Project"}, "measured": ["The measured optical gap is 4 eV, from a Tauc plot, at an unstated temperature, by diffuse reflectance, on a powder, taken here to be of the form with space group I4_1/amd (Gelin et al., arXiv:2303.03332, 2023).", "A measured optical gap includes the effect of vibrations, which usually narrow it, by as much as 1 eV in the widest gaps. The exciton's binding lowers it too, and only some calculations include that. It can lie above a calculated one where the gap is indirect or forbidden, or where it is read from a Tauc plot, which depends on the kind of transition that is assumed."], "ground_state": {"method": "r²SCAN", "program": "dft", "energy_above_hull_meV_per_atom": 0, "magnetic_order": "none"}, "notes_on_the_results": {"notes": ["Every transition is moved up by 0.89 eV, which makes the least direct gap 4.11 eV, as in HSE06. The band gap in HSE06 is 3.39 eV, and without phonons nothing is absorbed between the two.", "The transition across r²SCAN's least direct gap, at Γ, is allowed: its Kane energy 2|p|²/m is 3.80 eV, as a mean over polarisations (0.00 across c and 11 along c). Another strong transition lies only 0.08 eV higher, and isn't counted.", "The polarisations' onsets lie close together: their spread, from where one reaches 1 per μm to where all do, is 0.08 eV.", "Up to 11 eV, the mean ε₂, smoothed, has peaks of 4.2 at 8.5 eV and 3.2 at 9.8 eV."]}, "run_times": {"this_property": ["HSE06 single point with band energies (8 atoms, 147 k-points, bands at 5 k-points): 21 s on 16 vCPUs (Intel Xeon).", "r²SCAN single point with independent-particle optics, 2 runs (8 atoms, 200 k-points): 5 s (1 k-point for the optics, 13 empty bands) and 42 s (22 empty bands) on 4 vCPUs (AMD EPYC).", "Together these used 8.7 vCPU-minutes."]}}